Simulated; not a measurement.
{"series": "on several surfaces: GaEt₃ binds at X–H and loses Et as C₂H₆", "what_changes": "the surface", "about": "These values are gathered from the members' own records, and the series may have further members that aren't given here. A pair of members is compared in the methods that have both. The methods disagree on it if two put it in opposite orders, each by more than any stated margin, and it's otherwise too close to tell if one is within that margin. Signs are counted likewise. A percentage is null where the mean size is within the margin. Agreement between methods doesn't show that they're right.", "quantities": [{"quantity": "the barrier from the lowest earlier minimum on the surface to the saddle, in eV", "methods_and_checks": [{"for": ["Si(100)-(2×1), with one H on each dimer atom"], "about": "Plane-wave PAW DFT on slabs in VASP 6.6.1, with no zero-point terms. A learned potential proposed the structures, r²SCAN+rVV10 converged them, and any other method is a single point on those. This sort of step hasn't been checked against measurements. Where 17 of our saddles' energies from the gas were set against experiments, mostly for small molecules on silicon and metals, r²SCAN+rVV10 was off by 0.38 eV on average (70% of their mean size), and too low in 16. On the same structures the error was 0.30 eV (55%) in rev-vdW-DF2, 0.28 eV (51%) in RPBE. These checks, and any counts of repeated searches, are from calculations in our DFT code, another code. On our DFT code's structures for 81 cases, VASP's barriers and energies differed from that code's by a mean 0.016 eV in r²SCAN+rVV10 (1.4% of their mean size), by 0.009 eV or less in HSE06-D3(BJ) and RPBE (under 1%), and by 0.031 eV in rev-vdW-DF2 (3%). In the 38 quickest of 64 cases that were repeated whole, r²SCAN+rVV10's values differed by a median 0.013 eV (1%). But three of those searches ended with another path or site, and had values up to fourfold, or 1.5 eV, apart. RPBE has no dispersion term, so can put a state that dispersion binds, as it does a large adsorbed molecule, far too high. The methods' agreement is therefore also counted without it. A value “on a cluster” is a hybrid's on the slab, corrected to the named method on a cluster that is cut from it, and so isn't independent of that hybrid's."}, {"for": ["amorphous InGaZnO₄ with 6.9 OH per nm²"], "about": "Plane-wave PAW DFT on slabs in VASP 6.6.1, with no zero-point terms. A learned potential proposed the structures, r²SCAN+rVV10 converged them, and any other method is a single point on those. This sort of step missed our check against measurements. Against 4 measured apparent activation energies, of silanes with silica's OH and of water with Al–CH₃, with zero-point terms added, r²SCAN+rVV10 was off by 0.27 eV on average (31% of their mean size), and too low in 2. On the same structures the error was 0.26 eV (30%) in HSE06-D3(BJ), 0.28 eV (33%) in rev-vdW-DF2, 0.48 eV (56%) in RPBE. Of 5 differences over 0.3 eV between those cases, r²SCAN+rVV10 had the right sign in 3, and was off by 0.45 eV (55%) on average. One reference was measured in supercritical CO₂, and one is our slope through two measured rates. No barrier of a metal precursor, or on a nitride, was checked. As a rough test of energies, one molecule's ligand exchanges in r²SCAN+rVV10 released this share of a whole cycle's measured heat, which includes the film's condensation: 72% for Al₂O₃. These checks, and any counts of repeated searches, are from calculations in our DFT code, another code. On our DFT code's structures for 81 cases, VASP's barriers and energies differed from that code's by a mean 0.016 eV in r²SCAN+rVV10 (1.4% of their mean size), by 0.009 eV or less in HSE06-D3(BJ) and RPBE (under 1%), and by 0.031 eV in rev-vdW-DF2 (3%). In the 38 quickest of 64 cases that were repeated whole, r²SCAN+rVV10's values differed by a median 0.013 eV (1%). But three of those searches ended with another path or site, and had values up to fourfold, or 1.5 eV, apart. RPBE has no dispersion term, so can put a state that dispersion binds, as it does a large adsorbed molecule, far too high. The methods' agreement is therefore also counted without it."}], "members": [{"member": "Si(100)-(2×1), with one H on each dimer atom", "r²SCAN+rVV10": 0.9, "HSE06-D3(BJ)": 0.96, "rev-vdW-DF2": 0.88, "RPBE": 1.14, "ωB97M-V on a cluster": 1.22}, {"member": "amorphous InGaZnO₄ with 6.9 OH per nm²", "note": "It lies at whichever site of one amorphous patch its own search chose, so a difference from another member can be that of their sites.", "r²SCAN+rVV10": 0.61, "HSE06-D3(BJ)": 0.66, "rev-vdW-DF2": 0.49, "RPBE": 0.48}], "agreement": {"margin": 0.03, "all methods but RPBE and ωB97M-V on a cluster": {"on_each_member's_sign": {"agree": 2, "disagree": 0}, "on_each_pair's_order": {"agree": 1, "disagree": 0}}, "all methods": {"on_each_member's_sign": {"agree": 2, "disagree": 0}, "on_each_pair's_order": {"agree": 1, "disagree": 0}}, "HSE06-D3(BJ) against r²SCAN+rVV10": {"on_each_member's_sign": {"agree": 2, "disagree": 0}, "on_each_pair's_order": {"agree": 1, "disagree": 0}, "mean_difference": 0.055, "mean_absolute_difference_as_percent_of_the_mean_size": 7.3, "mean_absolute_difference_in_changes_between_members_as_percent_of_their_mean_size": 3.4}, "rev-vdW-DF2 against r²SCAN+rVV10": {"on_each_member's_sign": {"agree": 2, "disagree": 0}, "on_each_pair's_order": {"agree": 1, "disagree": 0}, "mean_difference": -0.07, "mean_absolute_difference_as_percent_of_the_mean_size": 9.3, "mean_absolute_difference_in_changes_between_members_as_percent_of_their_mean_size": 34.5}, "RPBE against r²SCAN+rVV10": {"on_each_member's_sign": {"agree": 2, "disagree": 0}, "on_each_pair's_order": {"agree": 1, "disagree": 0}, "mean_difference": 0.055, "mean_absolute_difference_as_percent_of_the_mean_size": 24.5, "mean_absolute_difference_in_changes_between_members_as_percent_of_their_mean_size": 127.6}}}, {"quantity": "the largest rise on the whole way from the reactants to the products, any desorption included, in eV", "methods_and_checks": [{"for": ["Si(100)-(2×1), with one H on each dimer atom"], "about": "Plane-wave PAW DFT on slabs in VASP 6.6.1, with no zero-point terms. A learned potential proposed the structures, r²SCAN+rVV10 converged them, and any other method is a single point on those. This sort of step hasn't been checked against measurements. Where 17 of our saddles' energies from the gas were set against experiments, mostly for small molecules on silicon and metals, r²SCAN+rVV10 was off by 0.38 eV on average (70% of their mean size), and too low in 16. On the same structures the error was 0.30 eV (55%) in rev-vdW-DF2, 0.28 eV (51%) in RPBE. These checks, and any counts of repeated searches, are from calculations in our DFT code, another code. On our DFT code's structures for 81 cases, VASP's barriers and energies differed from that code's by a mean 0.016 eV in r²SCAN+rVV10 (1.4% of their mean size), by 0.009 eV or less in HSE06-D3(BJ) and RPBE (under 1%), and by 0.031 eV in rev-vdW-DF2 (3%). In the 38 quickest of 64 cases that were repeated whole, r²SCAN+rVV10's values differed by a median 0.013 eV (1%). But three of those searches ended with another path or site, and had values up to fourfold, or 1.5 eV, apart. RPBE has no dispersion term, so can put a state that dispersion binds, as it does a large adsorbed molecule, far too high. The methods' agreement is therefore also counted without it. A value “on a cluster” is a hybrid's on the slab, corrected to the named method on a cluster that is cut from it, and so isn't independent of that hybrid's."}, {"for": ["amorphous InGaZnO₄ with 6.9 OH per nm²"], "about": "Plane-wave PAW DFT on slabs in VASP 6.6.1, with no zero-point terms. A learned potential proposed the structures, r²SCAN+rVV10 converged them, and any other method is a single point on those. This sort of step missed our check against measurements. Against 4 measured apparent activation energies, of silanes with silica's OH and of water with Al–CH₃, with zero-point terms added, r²SCAN+rVV10 was off by 0.27 eV on average (31% of their mean size), and too low in 2. On the same structures the error was 0.26 eV (30%) in HSE06-D3(BJ), 0.28 eV (33%) in rev-vdW-DF2, 0.48 eV (56%) in RPBE. Of 5 differences over 0.3 eV between those cases, r²SCAN+rVV10 had the right sign in 3, and was off by 0.45 eV (55%) on average. One reference was measured in supercritical CO₂, and one is our slope through two measured rates. No barrier of a metal precursor, or on a nitride, was checked. As a rough test of energies, one molecule's ligand exchanges in r²SCAN+rVV10 released this share of a whole cycle's measured heat, which includes the film's condensation: 72% for Al₂O₃. These checks, and any counts of repeated searches, are from calculations in our DFT code, another code. On our DFT code's structures for 81 cases, VASP's barriers and energies differed from that code's by a mean 0.016 eV in r²SCAN+rVV10 (1.4% of their mean size), by 0.009 eV or less in HSE06-D3(BJ) and RPBE (under 1%), and by 0.031 eV in rev-vdW-DF2 (3%). In the 38 quickest of 64 cases that were repeated whole, r²SCAN+rVV10's values differed by a median 0.013 eV (1%). But three of those searches ended with another path or site, and had values up to fourfold, or 1.5 eV, apart. RPBE has no dispersion term, so can put a state that dispersion binds, as it does a large adsorbed molecule, far too high. The methods' agreement is therefore also counted without it."}], "members": [{"member": "Si(100)-(2×1), with one H on each dimer atom", "r²SCAN+rVV10": 0.9, "HSE06-D3(BJ)": 0.96, "rev-vdW-DF2": 0.88, "RPBE": 1.63, "ωB97M-V on a cluster": 1.22}, {"member": "amorphous InGaZnO₄ with 6.9 OH per nm²", "note": "It lies at whichever site of one amorphous patch its own search chose, so a difference from another member can be that of their sites.", "r²SCAN+rVV10": 0.61, "HSE06-D3(BJ)": 0.66, "rev-vdW-DF2": 0.49, "RPBE": 0.63}], "agreement": {"margin": 0.03, "all methods but RPBE and ωB97M-V on a cluster": {"on_each_member's_sign": {"agree": 2, "disagree": 0}, "on_each_pair's_order": {"agree": 1, "disagree": 0}}, "all methods": {"on_each_member's_sign": {"agree": 2, "disagree": 0}, "on_each_pair's_order": {"agree": 1, "disagree": 0}}, "HSE06-D3(BJ) against r²SCAN+rVV10": {"on_each_member's_sign": {"agree": 2, "disagree": 0}, "on_each_pair's_order": {"agree": 1, "disagree": 0}, "mean_difference": 0.055, "mean_absolute_difference_as_percent_of_the_mean_size": 7.3, "mean_absolute_difference_in_changes_between_members_as_percent_of_their_mean_size": 3.4}, "rev-vdW-DF2 against r²SCAN+rVV10": {"on_each_member's_sign": {"agree": 2, "disagree": 0}, "on_each_pair's_order": {"agree": 1, "disagree": 0}, "mean_difference": -0.07, "mean_absolute_difference_as_percent_of_the_mean_size": 9.3, "mean_absolute_difference_in_changes_between_members_as_percent_of_their_mean_size": 34.5}, "RPBE against r²SCAN+rVV10": {"on_each_member's_sign": {"agree": 2, "disagree": 0}, "on_each_pair's_order": {"agree": 1, "disagree": 0}, "mean_difference": 0.375, "mean_absolute_difference_as_percent_of_the_mean_size": 49.7, "mean_absolute_difference_in_changes_between_members_as_percent_of_their_mean_size": 244.8}}}, {"quantity": "the saddle's energy from the gas, in eV", "methods_and_checks": [{"for": ["Si(100)-(2×1), with one H on each dimer atom"], "about": "Plane-wave PAW DFT on slabs in VASP 6.6.1, with no zero-point terms. A learned potential proposed the structures, r²SCAN+rVV10 converged them, and any other method is a single point on those. This sort of step hasn't been checked against measurements. Where 17 of our saddles' energies from the gas were set against experiments, mostly for small molecules on silicon and metals, r²SCAN+rVV10 was off by 0.38 eV on average (70% of their mean size), and too low in 16. On the same structures the error was 0.30 eV (55%) in rev-vdW-DF2, 0.28 eV (51%) in RPBE. These checks, and any counts of repeated searches, are from calculations in our DFT code, another code. On our DFT code's structures for 81 cases, VASP's barriers and energies differed from that code's by a mean 0.016 eV in r²SCAN+rVV10 (1.4% of their mean size), by 0.009 eV or less in HSE06-D3(BJ) and RPBE (under 1%), and by 0.031 eV in rev-vdW-DF2 (3%). In the 38 quickest of 64 cases that were repeated whole, r²SCAN+rVV10's values differed by a median 0.013 eV (1%). But three of those searches ended with another path or site, and had values up to fourfold, or 1.5 eV, apart. RPBE has no dispersion term, so can put a state that dispersion binds, as it does a large adsorbed molecule, far too high. The methods' agreement is therefore also counted without it. A value “on a cluster” is a hybrid's on the slab, corrected to the named method on a cluster that is cut from it, and so isn't independent of that hybrid's."}, {"for": ["amorphous InGaZnO₄ with 6.9 OH per nm²"], "about": "Plane-wave PAW DFT on slabs in VASP 6.6.1, with no zero-point terms. A learned potential proposed the structures, r²SCAN+rVV10 converged them, and any other method is a single point on those. This sort of step missed our check against measurements. Against 4 measured apparent activation energies, of silanes with silica's OH and of water with Al–CH₃, with zero-point terms added, r²SCAN+rVV10 was off by 0.27 eV on average (31% of their mean size), and too low in 2. On the same structures the error was 0.26 eV (30%) in HSE06-D3(BJ), 0.28 eV (33%) in rev-vdW-DF2, 0.48 eV (56%) in RPBE. Of 5 differences over 0.3 eV between those cases, r²SCAN+rVV10 had the right sign in 3, and was off by 0.45 eV (55%) on average. One reference was measured in supercritical CO₂, and one is our slope through two measured rates. No barrier of a metal precursor, or on a nitride, was checked. As a rough test of energies, one molecule's ligand exchanges in r²SCAN+rVV10 released this share of a whole cycle's measured heat, which includes the film's condensation: 72% for Al₂O₃. These checks, and any counts of repeated searches, are from calculations in our DFT code, another code. On our DFT code's structures for 81 cases, VASP's barriers and energies differed from that code's by a mean 0.016 eV in r²SCAN+rVV10 (1.4% of their mean size), by 0.009 eV or less in HSE06-D3(BJ) and RPBE (under 1%), and by 0.031 eV in rev-vdW-DF2 (3%). In the 38 quickest of 64 cases that were repeated whole, r²SCAN+rVV10's values differed by a median 0.013 eV (1%). But three of those searches ended with another path or site, and had values up to fourfold, or 1.5 eV, apart. RPBE has no dispersion term, so can put a state that dispersion binds, as it does a large adsorbed molecule, far too high. The methods' agreement is therefore also counted without it."}], "members": [{"member": "Si(100)-(2×1), with one H on each dimer atom", "r²SCAN+rVV10": 0.25, "HSE06-D3(BJ)": 0.19, "rev-vdW-DF2": 0.23, "RPBE": 1.63, "ωB97M-V on a cluster": 0.5}, {"member": "amorphous InGaZnO₄ with 6.9 OH per nm²", "note": "It lies at whichever site of one amorphous patch its own search chose, so a difference from another member can be that of their sites.", "r²SCAN+rVV10": -0.98, "HSE06-D3(BJ)": -0.89, "rev-vdW-DF2": -0.79, "RPBE": 0.63}], "agreement": {"margin": 0.03, "all methods but RPBE and ωB97M-V on a cluster": {"on_each_member's_sign": {"agree": 2, "disagree": 0}, "on_each_pair's_order": {"agree": 1, "disagree": 0}}, "all methods": {"on_each_member's_sign": {"agree": 1, "disagree": 1}, "on_each_pair's_order": {"agree": 1, "disagree": 0}}, "HSE06-D3(BJ) against r²SCAN+rVV10": {"on_each_member's_sign": {"agree": 2, "disagree": 0}, "on_each_pair's_order": {"agree": 1, "disagree": 0}, "mean_difference": 0.015, "mean_absolute_difference_as_percent_of_the_mean_size": 12.2, "mean_absolute_difference_in_changes_between_members_as_percent_of_their_mean_size": 12.2}, "rev-vdW-DF2 against r²SCAN+rVV10": {"on_each_member's_sign": {"agree": 2, "disagree": 0}, "on_each_pair's_order": {"agree": 1, "disagree": 0}, "mean_difference": 0.085, "mean_absolute_difference_as_percent_of_the_mean_size": 17.1, "mean_absolute_difference_in_changes_between_members_as_percent_of_their_mean_size": 17.1}, "RPBE against r²SCAN+rVV10": {"on_each_member's_sign": {"agree": 1, "disagree": 1}, "on_each_pair's_order": {"agree": 1, "disagree": 0}, "mean_difference": 1.49, "mean_absolute_difference_as_percent_of_the_mean_size": 243.1, "mean_absolute_difference_in_changes_between_members_as_percent_of_their_mean_size": 18.7}}}, {"quantity": "the adsorption energy, in eV", "methods_and_checks": [{"for": ["Si(100)-(2×1), with one H on each dimer atom"], "about": "Plane-wave PAW DFT on slabs in VASP 6.6.1, with no zero-point terms. A learned potential proposed the structures, r²SCAN+rVV10 converged them, and any other method is a single point on those. This sort of step hasn't been checked against measurements. Where 17 of our saddles' energies from the gas were set against experiments, mostly for small molecules on silicon and metals, r²SCAN+rVV10 was off by 0.38 eV on average (70% of their mean size), and too low in 16. On the same structures the error was 0.30 eV (55%) in rev-vdW-DF2, 0.28 eV (51%) in RPBE. These checks, and any counts of repeated searches, are from calculations in our DFT code, another code. On our DFT code's structures for 81 cases, VASP's barriers and energies differed from that code's by a mean 0.016 eV in r²SCAN+rVV10 (1.4% of their mean size), by 0.009 eV or less in HSE06-D3(BJ) and RPBE (under 1%), and by 0.031 eV in rev-vdW-DF2 (3%). In the 38 quickest of 64 cases that were repeated whole, r²SCAN+rVV10's values differed by a median 0.013 eV (1%). But three of those searches ended with another path or site, and had values up to fourfold, or 1.5 eV, apart. RPBE has no dispersion term, so can put a state that dispersion binds, as it does a large adsorbed molecule, far too high. The methods' agreement is therefore also counted without it. A value “on a cluster” is a hybrid's on the slab, corrected to the named method on a cluster that is cut from it, and so isn't independent of that hybrid's."}, {"for": ["amorphous InGaZnO₄ with 6.9 OH per nm²"], "about": "Plane-wave PAW DFT on slabs in VASP 6.6.1, with no zero-point terms. A learned potential proposed the structures, r²SCAN+rVV10 converged them, and any other method is a single point on those. This sort of step missed our check against measurements. Against 4 measured apparent activation energies, of silanes with silica's OH and of water with Al–CH₃, with zero-point terms added, r²SCAN+rVV10 was off by 0.27 eV on average (31% of their mean size), and too low in 2. On the same structures the error was 0.26 eV (30%) in HSE06-D3(BJ), 0.28 eV (33%) in rev-vdW-DF2, 0.48 eV (56%) in RPBE. Of 5 differences over 0.3 eV between those cases, r²SCAN+rVV10 had the right sign in 3, and was off by 0.45 eV (55%) on average. One reference was measured in supercritical CO₂, and one is our slope through two measured rates. No barrier of a metal precursor, or on a nitride, was checked. As a rough test of energies, one molecule's ligand exchanges in r²SCAN+rVV10 released this share of a whole cycle's measured heat, which includes the film's condensation: 72% for Al₂O₃. These checks, and any counts of repeated searches, are from calculations in our DFT code, another code. On our DFT code's structures for 81 cases, VASP's barriers and energies differed from that code's by a mean 0.016 eV in r²SCAN+rVV10 (1.4% of their mean size), by 0.009 eV or less in HSE06-D3(BJ) and RPBE (under 1%), and by 0.031 eV in rev-vdW-DF2 (3%). In the 38 quickest of 64 cases that were repeated whole, r²SCAN+rVV10's values differed by a median 0.013 eV (1%). But three of those searches ended with another path or site, and had values up to fourfold, or 1.5 eV, apart. RPBE has no dispersion term, so can put a state that dispersion binds, as it does a large adsorbed molecule, far too high. The methods' agreement is therefore also counted without it."}], "members": [{"member": "Si(100)-(2×1), with one H on each dimer atom", "r²SCAN+rVV10": -0.65, "HSE06-D3(BJ)": -0.77, "rev-vdW-DF2": -0.65, "RPBE": 0.48, "ωB97M-V on a cluster": -0.72}, {"member": "amorphous InGaZnO₄ with 6.9 OH per nm²", "note": "It lies at whichever site of one amorphous patch its own search chose, so a difference from another member can be that of their sites.", "r²SCAN+rVV10": -1.58, "HSE06-D3(BJ)": -1.55, "rev-vdW-DF2": -1.29, "RPBE": 0.15}], "agreement": {"margin": 0.03, "all methods but RPBE and ωB97M-V on a cluster": {"on_each_member's_sign": {"agree": 2, "disagree": 0}, "on_each_pair's_order": {"agree": 1, "disagree": 0}}, "all methods": {"on_each_member's_sign": {"agree": 0, "disagree": 2}, "on_each_pair's_order": {"agree": 1, "disagree": 0}}, "HSE06-D3(BJ) against r²SCAN+rVV10": {"on_each_member's_sign": {"agree": 2, "disagree": 0}, "on_each_pair's_order": {"agree": 1, "disagree": 0}, "mean_difference": -0.045, "mean_absolute_difference_as_percent_of_the_mean_size": 6.7, "mean_absolute_difference_in_changes_between_members_as_percent_of_their_mean_size": 16.1}, "rev-vdW-DF2 against r²SCAN+rVV10": {"on_each_member's_sign": {"agree": 2, "disagree": 0}, "on_each_pair's_order": {"agree": 1, "disagree": 0}, "mean_difference": 0.145, "mean_absolute_difference_as_percent_of_the_mean_size": 13.0, "mean_absolute_difference_in_changes_between_members_as_percent_of_their_mean_size": 31.2}, "RPBE against r²SCAN+rVV10": {"on_each_member's_sign": {"agree": 0, "disagree": 2}, "on_each_pair's_order": {"agree": 1, "disagree": 0}, "mean_difference": 1.43, "mean_absolute_difference_as_percent_of_the_mean_size": 128.3, "mean_absolute_difference_in_changes_between_members_as_percent_of_their_mean_size": 64.5}}}, {"quantity": "the reaction energy, in eV", "methods_and_checks": [{"for": ["Si(100)-(2×1), with one H on each dimer atom"], "about": "Plane-wave PAW DFT on slabs in VASP 6.6.1, with no zero-point terms. A learned potential proposed the structures, r²SCAN+rVV10 converged them, and any other method is a single point on those. This sort of step hasn't been checked against measurements. Where 17 of our saddles' energies from the gas were set against experiments, mostly for small molecules on silicon and metals, r²SCAN+rVV10 was off by 0.38 eV on average (70% of their mean size), and too low in 16. On the same structures the error was 0.30 eV (55%) in rev-vdW-DF2, 0.28 eV (51%) in RPBE. These checks, and any counts of repeated searches, are from calculations in our DFT code, another code. On our DFT code's structures for 81 cases, VASP's barriers and energies differed from that code's by a mean 0.016 eV in r²SCAN+rVV10 (1.4% of their mean size), by 0.009 eV or less in HSE06-D3(BJ) and RPBE (under 1%), and by 0.031 eV in rev-vdW-DF2 (3%). In the 38 quickest of 64 cases that were repeated whole, r²SCAN+rVV10's values differed by a median 0.013 eV (1%). But three of those searches ended with another path or site, and had values up to fourfold, or 1.5 eV, apart. RPBE has no dispersion term, so can put a state that dispersion binds, as it does a large adsorbed molecule, far too high. The methods' agreement is therefore also counted without it. A value “on a cluster” is a hybrid's on the slab, corrected to the named method on a cluster that is cut from it, and so isn't independent of that hybrid's."}, {"for": ["amorphous InGaZnO₄ with 6.9 OH per nm²"], "about": "Plane-wave PAW DFT on slabs in VASP 6.6.1, with no zero-point terms. A learned potential proposed the structures, r²SCAN+rVV10 converged them, and any other method is a single point on those. This sort of step missed our check against measurements. Against 4 measured apparent activation energies, of silanes with silica's OH and of water with Al–CH₃, with zero-point terms added, r²SCAN+rVV10 was off by 0.27 eV on average (31% of their mean size), and too low in 2. On the same structures the error was 0.26 eV (30%) in HSE06-D3(BJ), 0.28 eV (33%) in rev-vdW-DF2, 0.48 eV (56%) in RPBE. Of 5 differences over 0.3 eV between those cases, r²SCAN+rVV10 had the right sign in 3, and was off by 0.45 eV (55%) on average. One reference was measured in supercritical CO₂, and one is our slope through two measured rates. No barrier of a metal precursor, or on a nitride, was checked. As a rough test of energies, one molecule's ligand exchanges in r²SCAN+rVV10 released this share of a whole cycle's measured heat, which includes the film's condensation: 72% for Al₂O₃. These checks, and any counts of repeated searches, are from calculations in our DFT code, another code. On our DFT code's structures for 81 cases, VASP's barriers and energies differed from that code's by a mean 0.016 eV in r²SCAN+rVV10 (1.4% of their mean size), by 0.009 eV or less in HSE06-D3(BJ) and RPBE (under 1%), and by 0.031 eV in rev-vdW-DF2 (3%). In the 38 quickest of 64 cases that were repeated whole, r²SCAN+rVV10's values differed by a median 0.013 eV (1%). But three of those searches ended with another path or site, and had values up to fourfold, or 1.5 eV, apart. RPBE has no dispersion term, so can put a state that dispersion binds, as it does a large adsorbed molecule, far too high. The methods' agreement is therefore also counted without it."}], "members": [{"member": "Si(100)-(2×1), with one H on each dimer atom", "r²SCAN+rVV10": -1.08, "HSE06-D3(BJ)": -1.25, "rev-vdW-DF2": -1.09, "RPBE": -0.63, "ωB97M-V on a cluster": -1.09}, {"member": "amorphous InGaZnO₄ with 6.9 OH per nm²", "note": "It lies at whichever site of one amorphous patch its own search chose, so a difference from another member can be that of their sites.", "r²SCAN+rVV10": -2.37, "HSE06-D3(BJ)": -2.32, "rev-vdW-DF2": -2.17, "RPBE": -1.31}], "agreement": {"margin": 0.03, "all methods but RPBE and ωB97M-V on a cluster": {"on_each_member's_sign": {"agree": 2, "disagree": 0}, "on_each_pair's_order": {"agree": 1, "disagree": 0}}, "all methods": {"on_each_member's_sign": {"agree": 2, "disagree": 0}, "on_each_pair's_order": {"agree": 1, "disagree": 0}}, "HSE06-D3(BJ) against r²SCAN+rVV10": {"on_each_member's_sign": {"agree": 2, "disagree": 0}, "on_each_pair's_order": {"agree": 1, "disagree": 0}, "mean_difference": -0.06, "mean_absolute_difference_as_percent_of_the_mean_size": 6.4, "mean_absolute_difference_in_changes_between_members_as_percent_of_their_mean_size": 17.1}, "rev-vdW-DF2 against r²SCAN+rVV10": {"on_each_member's_sign": {"agree": 2, "disagree": 0}, "on_each_pair's_order": {"agree": 1, "disagree": 0}, "mean_difference": 0.095, "mean_absolute_difference_as_percent_of_the_mean_size": 6.1, "mean_absolute_difference_in_changes_between_members_as_percent_of_their_mean_size": 16.3}, "RPBE against r²SCAN+rVV10": {"on_each_member's_sign": {"agree": 2, "disagree": 0}, "on_each_pair's_order": {"agree": 1, "disagree": 0}, "mean_difference": 0.755, "mean_absolute_difference_as_percent_of_the_mean_size": 43.8, "mean_absolute_difference_in_changes_between_members_as_percent_of_their_mean_size": 47.3}}}]}